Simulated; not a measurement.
{"formula": "SrAgVTe3", "space_group": "P2_1/m", "property": "plasma frequency and Fermi velocity", "method": {"name": "r²SCAN+rVV10", "program": "The DFT code and BoltzTraP2 26.3.1", "known_error": "In our tests on 28 metals, its plasma frequencies missed the measured ones by 13% in the median and were mostly too high, most of all in the magnets Fe and FeSn, at 1.7 and 2.6 times the measured."}, "notes": ["BoltzTraP2 interpolated the bands from 480 irreducible k-points. The sums over the Fermi surface are at 300 K, without spin–orbit coupling. The plasma frequency is Drude's, unscreened. All electrons are taken to have one mean free path λ, which isn't calculated. Correlations that make electrons heavier are left out.", "These are the figures of the magnetic order that is given, and can change much with that order.", "The remaining notes are on the crystal's structure and ground state.", "r²SCAN+rVV10 can give a metal moments that are too large, or that the real one lacks, and can choose the wrong order."], "structure": {"cell": {"a": 8.164, "b": 4.245, "c": 9.841, "beta": 105.72}, "sites": [["Ag", "2e", 0.081, 0.25, 0.0904], ["Sr", "2e", 0.2172, 0.25, 0.7617], ["V", "2e", 0.6804, 0.25, 0.6654], ["Te", "2e", 0.1034, 0.25, 0.3732], ["Te", "2e", 0.5557, 0.25, 0.3675], ["Te", "2e", 0.7132, 0.25, 0.9573]], "relaxed_in": "r²SCAN+rVV10", "starting_structure": "a calculated one from the Open Quantum Materials Database"}, "values": {"plasma_frequency_eV": 1.11, "rms_fermi_velocity_1e5_m_per_s": 1.5, "resistivity_times_mean_free_path_1e-16_ohm_m2": 65.1, "lowest_plasma_frequency_eV": 0.81, "highest_plasma_frequency_eV": 1.34, "resistivity_times_mean_free_path_along_best_axis_1e-16_ohm_m2": 46.7, "resistivity_times_mean_free_path_along_worst_axis_1e-16_ohm_m2": 109, "spin_polarisation_of_current_percent": 81}, "ground_state": {"method": "r²SCAN+rVV10", "program": "dft", "energy_above_hull_meV_per_atom": 82, "magnetic_order": "ferromagnetic"}, "notes_on_the_results": {"notes": ["The plasma frequency is 1.34 eV along b, 1.10 at 4° from a and 0.81 at 4° from the normal to the ab plane, with a root mean square of 1.11.", "The resistivity times λ is 46.7 × 10⁻¹⁶ Ω m² along b, 64.5 at 3° from a and 109 at 3° from the normal to the ab plane, with a harmonic mean of 65.1.", "The mean plasma frequency is 1.05 eV for the majority spin and 0.34 eV for the minority spin, which add in squares. In these sums the two spins have 0.54 and 0.03 states per eV and atom, with root-mean-square velocities of 1.47 and 1.98 × 10⁵ m/s. With one relaxation time, the current's spin polarisation is 81%, in favour of the majority spin."]}, "run_times": {"this_property": ["r²SCAN+rVV10 single point with band energies, 5 runs (12 atoms, 280 k-points, spin-polarised): from 41 s (bands at 72 k-points) to 80 s (bands at 480 k-points) on 16 vCPUs, summing to 5.1 min.", "BoltzTraP2, band interpolation and Boltzmann transport, 3 runs (12 atoms, 10 bands): from 3 s (72 irreducible k-points) to 4 s (480 irreducible k-points) on 4 vCPUs (Intel Xeon), summing to 10 s.", "Together these used 82 vCPU-minutes."]}}